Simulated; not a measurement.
{"formula": "ThPuO4", "space_group": "R-3m", "property": "relaxed structure and formation energy", "method": {"name": "r²SCAN+U (U = 1 eV on Pu)", "program": "dft", "known_error": "On 18 oxides and halides of Np and Pu in our tests, each left out of the fit of its elements' energies, it missed measured formation enthalpies by 0.04 eV per atom on average, but, partly against estimated enthalpies, it put some halides 0.05 to 0.27 too low."}, "notes": ["A learned potential took the relaxation's first steps, and DFT finished it. No distortion of lower symmetry was looked for, except any that an order of spins or orbitals brings, so the crystal may be unstable against one.", "The values with spin–orbit coupling rest on a further run, with no atom moved and the spins started along c. All the others leave it out.", "The hull is built from a list of measured and predicted phases of these elements, in the same method. Most of those were relaxed by a learned potential and then loosely by DFT, which in a few left the potential's cell as it was.", "The energies of the metals with a U, and of O₂, F₂ and Cl₂, each have a shift that is fitted to measured formation enthalpies.", "The density takes Pu's mass number as 244.", "A label such as O1 counts that element's sites, in the structure's order.", "The formation energy is relative to fcc Th, Pu's fitted energy and O₂'s fitted energy.", "The moments on plutonium are the spins alone, without the orbital moment, which opposes the spin and is usually as large or larger. The real moments on plutonium, and their order, may be quite different, or they may vanish.", "Thorium and plutonium have no stable isotopes, so this crystal is radioactive.", "The formation energy isn't corrected for spin–orbit coupling.", "In our tests on NpO₂ and PuO₂, the gap in r²SCAN+U was 0.9 to 1.4 eV too narrow (against the measured gaps in McCleskey et al., J. Appl. Phys. 113, 013515, 2013).", "r²SCAN+U can choose the wrong magnetic order, or give one to a crystal that really has none."], "caution": "Some of these results are doubtful; see the notes after them.", "structure": {"cell": {"a": 3.891, "c": 19.128}, "sites": [["Th", "3a", 0, 0, 0], ["Pu", "3b", 0, 0, 0.5], ["O", "6c", 0, 0, 0.1279], ["O", "6c", 0, 0, 0.3765]], "relaxed_in": "r²SCAN+U (U = 1 eV on Pu)", "before_relaxation": {"source": "a calculated one from the Alexandria database", "space_group": "R-3m", "cell": {"a": 3.882, "c": 19.269}, "sites": [["Th", "3a", 0, 0, 0], ["Pu", "3b", 0, 0, 0.5], ["O", "6c", 0, 0, 0.1275], ["O", "6c", 0, 0, 0.377]]}}, "values": {"formation_energy_eV_per_atom": -3.941, "energy_above_hull_meV_per_atom": 12, "band_gap_eV": 1.89, "gap_is_direct": false, "least_direct_gap_eV": 2.13, "density_g_per_cm3": 10.73, "volume_Å3_per_atom": 13.93, "magnetic_order": "ferromagnetic", "kind_of_order_is_decided_in_this_method": false, "net_moment_μB_per_formula_unit": 4.0, "band_gap_with_spin_orbit_eV": 1.86, "dimensions_of_bonding": 3, "is_polar": false, "nearest_neighbours_Å": {"Pu–O": 2.36, "Th–O": 2.39}, "neighbours": {"Th": "8 O (6 at 2.39 and 2 at 2.45 Å) [ThO₈ cube]", "Pu": "8 O (2 at 2.36 and 6 at 2.37 Å) [PuO₈ cube]", "O1": "3 Pu at 2.37 Å and 1 Th at 2.45 Å", "O2": "1 Pu at 2.36 Å and 3 Th at 2.39 Å"}, "shortest_distances_of_other_pairs_Å": {"Th–Th": 3.89, "Pu–Pu": 3.89, "Th–Pu": 3.9}, "lowest_mixture_of_other_formulas": [{"formula": "PuO2", "space_group": "Fm-3m", "share_of_atoms": 0.5, "formation_energy_eV_per_atom": -3.613, "structure_is_from": "the Materials Project"}, {"formula": "ThO2", "space_group": "Fm-3m", "share_of_atoms": 0.5, "formation_energy_eV_per_atom": -4.293, "structure_is_from": "the Materials Project"}], "energy_above_that_mixture_meV_per_atom": 12}, "notes_on_the_results": {"notes": ["Another state ties with parallel spins, which are shown by convention.", "Through its 8 O, Th shares edges with 6 Th and 6 Pu. Through its 8 O, Pu shares edges with 6 Th and 6 Pu.", "Another structure of this formula, one built by analogy with a form of PaPuO₄, in space group I4_1/amd, lies 3 meV per atom above the crystal, which counts as a tie, and has nearly the same volume.", "The magnetic order is undecided, since the lowest states are too close to rank with confidence.", "Occupations of the f shells' natural orbitals, out of 1 for each spin, with U = 1 eV on Pu: Pu, majority 0.99 × 4, 0.20, 0.10 × 2 and minority 0.15, 0.06 × 2, 0.05, 0.04 × 3. These 5f orbitals are found without spin–orbit coupling, which would mix them, so the real states are combinations of them.", "The electrons with a U may settle in several states, and this is the lowest that a search found in this cell.", "The band gap is indirect, from a point near k = (0.17, 0.02, 1.27) to a point near k = (0.3, 0.3, 1.5). Both edges of the gap belong to the majority spin. The least direct gap within one spin lies at the zone-boundary point k = (0.5, 0, 0.5). Here k is in the reciprocal axes of the conventional cell."]}, "run_times": {"relaxation_and_ground_state": ["The learned potential PET-OMat, first guess at the structure, which DFT may not use (6 atoms): 8 s on 4 vCPUs (AMD EPYC).", "r²SCAN+U single point, 20 runs (spin-polarised): from 11 s (6 atoms, 64 k-points, light settings) to 8.0 min (6 atoms, 108 k-points) on 4 vCPUs (Intel Xeon), summing to 31 min.", "r²SCAN+U single point, 2 runs (24 atoms, spin-polarised, light settings): 18 s (32 k-points) and 31 s (64 k-points) on 16 vCPUs (Intel Xeon).", "r²SCAN+U search for the lowest filling of the orbitals, 2 runs (6 atoms, 32 k-points, spin-polarised, light settings): 26 to 42 s each on 4 vCPUs (Intel Xeon).", "r²SCAN+U relaxation (6 atoms, 108 k-points, spin-polarised, 7 steps): 98 s on 4 vCPUs (Intel Xeon).", "r²SCAN+U single point with band energies, 4 runs (6 atoms, spin-polarised): from 11 s (64 k-points, bands at 17 k-points) to 62 s (512 k-points, bands at 91 k-points) on 4 vCPUs (Intel Xeon), summing to 2.6 min.", "r²SCAN+U+SOC single point with band energies (6 atoms, 64 k-points, bands at 17 k-points): 45 s on 4 vCPUs (Intel Xeon).", "Together these used 2.7 vCPU-hours."]}}